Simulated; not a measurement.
{"formula": "Ca2SnO2Se2", "space_group": "C2/m", "property": "band gap under pressure", "method": {"name": "r²SCAN, from cells of slightly less and more volume with the shape and atoms relaxed, at 0 K", "program": "dft", "known_error": "In our tests of r²SCAN on nine mostly stiff crystals without moments, the gap's dE/d ln V was on average 1.0 eV from the measured one and its dE/dP 7 meV per GPa, though a soft crystal's error per GPa can be many times that."}, "notes": ["The slopes leave out spin–orbit coupling, which can change them.", "The remaining notes are on the crystal's structure and ground state.", "The gap in r²SCAN is typically 20 to 30% too narrow, by our tests."], "caution": "Some of these results are doubtful; see the notes after them.", "values": {"gap_slope_with_pressure_meV_per_GPa": 29.0, "gap_slope_with_log_volume_eV": -1.63, "least_direct_gap_slope_with_log_volume_eV": -1.4, "hydrostatic_bulk_modulus_GPa": 56.1}, "structure": {"cell": {"a": 11.909, "b": 3.818, "c": 7.106, "beta": 121.85}, "sites": [["Ca", "4i", 0.1965, 0, 0.7574], ["Sn", "2a", 0, 0, 0], ["O", "4i", 0.1886, 0, 0.0773], ["Se", "4i", 0.4398, 0, 0.6857]], "relaxed_in": "r²SCAN", "starting_structure": "a calculated one from the Alexandria database"}, "ground_state": {"method": "r²SCAN", "program": "dft", "energy_above_hull_meV_per_atom": 58, "band_gap_eV": 1.98, "band_gap_with_spin_orbit_eV": 1.96, "magnetic_order": "none"}, "notes_on_the_results": {"notes": ["With 2% less and more volume (steps of 0.02 in ln V), and the shape and atoms relaxed, the pressure changes by +1.20 and −1.04 GPa, which is a bulk modulus of 56.1 GPa. Each 1% of volume changes a by 0.26%, b by 0.28% and c by 0.35%, and the angles too.", "The r²SCAN gap changes by +36 meV when squeezed and by −29 meV when stretched, so dE/d ln V is −1.63 eV and dE/dP is 29.0 meV per GPa.", "The least direct gap changes by +31 meV when squeezed and by −25 meV when stretched, so its dE/d ln V is −1.40 eV and its dE/dP is 25.0 meV per GPa.", "In this method a strain lowers the structure's energy, so it is mechanically unstable, and these results are for it with its symmetry kept."]}, "run_times": {"this_property": ["r²SCAN relaxation in a fixed cell, 9 runs (7 atoms, 288 k-points): from 7 s (1 step) to 37 s (4 steps) on 16 vCPUs, summing to 2.2 min.", "r²SCAN single point with band energies, 3 runs (7 atoms, 72 k-points, bands at 75 k-points): 19 to 22 s each on 4 vCPUs (Intel Xeon), summing to 63 s.", "Together these used 39 vCPU-minutes."]}}